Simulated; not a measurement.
{"formula": "CsBF4", "space_group": "Pnma", "property": "point defect", "of": {"defect": "Cs vacancy"}, "method": {"name": "r²SCAN supercell at one k-point, searched from several starting structures in PBEsol, corrected for its size, and set against HSE06's band edges", "program": "VASP 6.6.1, with our DFT code for the band edges and the permittivity, and pydefect 0.10.1 for the correction"}, "notes": ["Charges from +3 to −1 were calculated, in a supercell of 48 atoms whose images lie 9.5 Å apart. There, at one mean-value k-point, away from Γ, VASP relaxed 13 defect structures with PBEsol, and then, with r²SCAN, the best at each charge that the defect held. A relaxation stops, often at its first step in the second functional, once it is predicted to gain under 4 meV more in the first or 8 meV in the second, and that gain is counted. One that runs out of steps may have up to 50 meV left. The size correction (after Kumagai and Oba) uses a static permittivity of 4.2 to 5.4 by axis.", "The remaining notes are on the crystal's structure and ground state.", "The gap of a halide in r²SCAN is typically 25 to 35% too narrow, by our tests."], "caution": "Some of these results are doubtful; see the notes after them.", "values": {"stable_charges": null, "transition_levels": null, "formation_energy_with_fermi_level_at_valence_band_top_eV": null, "formation_energy_with_fermi_level_in_mid_gap_eV": null}, "structure": {"cell": {"a": 9.73, "b": 5.702, "c": 7.653}, "sites": [["Cs", "4c", 0.1967, 0.25, 0.1559], ["B", "4c", 0.0406, 0.25, 0.7047], ["F", "4c", 0.1237, 0.25, 0.556], ["F", "4c", 0.4013, 0.25, 0.8405], ["F", "8d", 0.0693, 0.0494, 0.806]], "relaxed_in": "r²SCAN", "starting_structure": "a measured one from the Crystallography Open Database"}, "ground_state": {"method": "r²SCAN", "program": "our DFT code", "energy_above_hull_meV_per_atom": 0, "magnetic_order": "none"}, "notes_on_the_results": {"notes": ["The band edges are HSE06's, by our DFT code, 10.0 eV apart. Aligned by the mean electrostatic potential, HSE06's valence-band top lies 1.15 eV below r²SCAN's, and its conduction-band bottom 0.16 eV above r²SCAN's, whose gap is 8.74 eV with the supercell's settings. Unless it is said below, a deep level stays put while those edges move, so its depth changes by that edge's shift.", "The defect's levels aren't settled, since at a charge of +2 a run didn't finish or didn't settle.", "The study goes on without counting those runs of the defect, so none of the numbers below is settled. That leaves no calculated state at a charge of +2, though one there may be stable. It may lie far lower, so any formation energy below may be far too high, and any charge beyond those that were calculated is a guess. As the Fermi level rises through the gap, the defect's charge goes from 0 to −1. (0/−1) lies 3.06 eV above the valence-band top and 6.98 eV below the conduction-band bottom: its hole traps itself on a single F (one with 1 B and 2 Cs neighbours). That comes from the closed shell's own orbital, counted from the band edge, which avoids the self-interaction that spreads such a carrier. This level moves with that edge, so HSE06's shift is no part of its depth.", "At a charge of −1, its 12 nearest F (at first 3.07 to 3.43 Å away) move about 0.1 Å outwards. At a charge of 0 the defect has the trapped hole. 95% of its orbital is on one F. The F's bond to B, of 1.40 Å, lengthens by 0.39 Å, and its 2 bonds to Cs, of 3.04 Å, lengthen by between 1.32 and 1.79 Å. The F moves 2.04 Å relative to those neighbours.", "Formation energy, not settled: −1.45 eV with the Fermi level in mid-gap (0.51 eV at the valence-band top and −6.47 eV at the conduction-band bottom), under the conditions of growth that favour the defect most, with a chemical potential, counted from the element at 0 K, of −6.48 eV for Cs, in equilibrium with F₂ gas at 1000 K and 1 bar and solid BF₃ from the Materials Project. Under the conditions that favour it least, it costs 5.39 eV more. Where the energy is below zero, the defect would form until it had moved the Fermi level.", "At a charge of 0 the defect can capture an electron from the conduction-band bottom, which frees 6.98 eV. Its luminescence isn't settled, since its levels aren't, so these numbers are only for information. The atoms then rearrange, by 18.9 amu^½ Å in mass-weighted distance, and give 3.25 eV to phonons, so the emission peaks at 3.74 eV. Of that relaxation, 0.70 eV is the correction for the cell's size, mostly for the ions' polarisation beyond it. The motion and its forces are only those within the cell. An atom moves by 1.5 Å or more, so that distance is too long if a like site lies nearer. By the forces that set off that motion, the phonons' mean energy is 65 meV, and so the Huang–Rhys factor is 50. That makes the band 1.08 eV wide at half its height in the cold, and 1.17 eV at 300 K. The two states' parabolas cross 1.1 eV up, which is the classical barrier to capture without light. Any error in HSE06's gap passes into these energies.", "At a charge of +2 at least one starting structure didn't settle, or rearranged the whole cell, and is left out.", "The remaining notes are on the crystal's structure and ground state.", "Learned potentials relaxed some other structures of this formula and put them higher, and DFT didn't calculate them, so one may still be lower."], "on_the_method": {"known_error": "This sort of defect wasn't checked systematically, but donors' levels deeper than 0.1 eV were 0.4 eV from measured ones on average, and anion vacancies' 0.6 eV; formation energies were 0.5 eV off for Schottky and Frenkel pairs, nearly all in halides, and a like calculation of neutral oxygen vacancies was 0.8 eV off."}}, "run_times": {"this_property": ["Our DFT code, r²SCAN single point (24 atoms, 24 k-points): 24 s on 4 vCPUs (Intel Xeon).", "Our DFT code, HSE06 single point (24 atoms, 18 k-points): 45 s on 16 vCPUs (AMD EPYC).", "Our DFT code, r²SCAN single point with band energies (24 atoms, 54 k-points, bands at 4 k-points): 34 s on 4 vCPUs (Intel Xeon).", "Our DFT code, r²SCAN DFPT Γ-point phonons, permittivity and Born charges with their ground state (24 atoms, 24 k-points, further k-points of its own for the field's response): 32 s on 16 vCPUs (AMD EPYC).", "pydefect, finite-size charge corrections, 23 runs: 2 to 4 s each on 4 vCPUs, summing to 52 s.", "Its runs, timed or not, include those on the perfect crystal, and any on an element, but not those behind its hull of competing phases."]}}